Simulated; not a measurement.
{"material": "AlN with Ga on 12.5% of the cation sites and Lu on 12.5% of the cation sites, stress-free", "series": ["AlN with 6 Ga on cation sites and 6 X on cation sites, in a cell of 48 formula units, stress-free: the element X changes", "AlN with n Ga on cation sites and n Lu on cation sites, in a cell of 48 formula units, stress-free: the number n changes"], "method": "Plane-wave PAW DFT in our DFT code, with static nuclei, in a neutral periodic cell of 48 formula units, Al36Ga6Lu6N48. Structures were searched with the learned potential PET-MAD, which also proposed the steps, and relaxed on r²SCAN+rVV10's forces at the k-point (¼, ¼, ¼). Values in r²SCAN, PBEsol and LDA are each relaxed again in that functional, on its own lattice, and HSE06's are single points on the r²SCAN+rVV10 structures. Energies, gaps and charges are taken on four k-points that include Γ, after a search for lower electronic states, which also tries spin in the main method, and in the others if the gap is narrow. A gap is between the last filled and the first empty level there, a defect's included. The smooth cutoff is centred at 570 eV, or 510 eV in HSE06. The cell's size and c/a are free, and it keeps its hexagonal or cubic shape. The cations are in one fixed quasi-random arrangement. Coordinations are Hoppe's effective ones, with their weighted bond lengths. The layered structure is the wurtzite's own cell, relaxed with each column's mean buckling held at zero, so it needn't be a minimum. Rock salt and zinc blende have a quasi-random arrangement of their own. Two cells' levels are lined up by the mean electrostatic potential at their N atoms. There is no vibrational, surface or interface energy.", "known_errors": ["The checks against measurements give mean differences, for r²SCAN+rVV10 unless another method is named. Our marks were set beforehand. A value's is in brackets, and changes between compositions or stresses have to be within 50% of their size, with 80% going the right way.", "The lattice constant a, against AlScN and GaScN films: 0.8% off on 13 values (mark 1%); the changes are 31% off; 9 of 9 go the right way. This met our marks.", "The ratio c/a, against AlScN, AlBN, GaScN and ZnMgO films: 0.9% off on 20 values (mark 1.5%); the changes are 33% off; 12 of 12 go the right way. This met our marks.", "The HSE06 gap, against AlScN, AlBN, AlYN and ZnMgO films: 12% off on 13 values (mark 10%); the changes are 39% off; 7 of 8 go the right way. This missed our marks.", "The dopant's share past which rock salt is lower than wurtzite, against where it first appears in films: 33% off on 4 values (mark 25%). This missed our marks. It's 49% against 35 to 40% in AlScN, 37% against 58% in ZnMgO, and 19% against 30% in AlCrN.", "Other dopants weren't checked, nor the effects of vacancies or strain.", "VASP's r²SCAN+rVV10 differs by 1% on 7 energies (of 339 meV per formula unit on average).", "In undoped crystals, on 33 energies (of 350 meV per formula unit on average), the differences from the RPA are 3% for r²SCAN+rVV10, 5% for r²SCAN, 9% for PBEsol, 6% for LDA and 4% for HSE06.", "A doped cell's stress-free phases are searched twice, the second time harder. So a lower form may remain.", "Another quasi-random arrangement of the dopants changed 36 energies between phases by 5% on average, and 27 meV per formula unit at most."], "energy_over_the_wurtzite_phase_meV_per_formula_unit": {"layered hexagonal (held flat)": {"r²SCAN+rVV10": 229.4, "r²SCAN": 239.8, "PBEsol": 193.3, "LDA": 192.1, "HSE06": 230.2, "methods_agree_on_the_sign": "yes"}, "rock salt": {"r²SCAN+rVV10": 363.1, "r²SCAN": 408.6, "PBEsol": 278.1, "LDA": 269.6, "HSE06": 372.1, "methods_agree_on_the_sign": "yes"}, "zinc blende": {"r²SCAN+rVV10": 48.8, "r²SCAN": 48.9, "PBEsol": 45.2, "LDA": 45.6, "HSE06": 53.5, "methods_agree_on_the_sign": "yes"}}, "lowest_of_these": {"r²SCAN+rVV10": "wurtzite", "r²SCAN": "wurtzite", "PBEsol": "wurtzite", "LDA": "wurtzite", "HSE06": "wurtzite"}, "changes": {"from": "AlN, stress-free", "the layered hexagonal (held flat) phase's energy over the wurtzite phase's, in meV per formula unit": {"r²SCAN+rVV10": 12.0, "r²SCAN": 12.4, "PBEsol": 8.6, "LDA": 10.9, "HSE06": 14.3, "methods_agree_on_the_sign": "yes"}, "the rock salt phase's energy over the wurtzite phase's, in meV per formula unit": {"r²SCAN+rVV10": 62.2, "r²SCAN": 66.4, "PBEsol": 69.4, "LDA": 75.6, "HSE06": 81.7, "methods_agree_on_the_sign": "yes"}, "the zinc blende phase's energy over the wurtzite phase's, in meV per formula unit": {"r²SCAN+rVV10": 0.9, "r²SCAN": 0.6, "PBEsol": 0.7, "LDA": 0.5, "HSE06": 1.2, "methods_agree_on_the_sign": "too close to tell"}, "the wurtzite phase's gap, in eV": {"r²SCAN+rVV10": -1.0, "r²SCAN": -1.0, "PBEsol": -0.84, "LDA": -0.91, "HSE06": -0.94, "methods_agree_on_the_sign": "yes"}, "the wurtzite phase's last filled and first empty levels, in eV": {"HSE06": [0.21, -0.73]}}, "phases": {"wurtzite": {"search": "PET-MAD relaxed 51 starts, of which 51 kept this phase, and r²SCAN+rVV10 refined 2.", "r²SCAN+rVV10": {"a_A": 3.187, "c_A": 5.069, "c_over_a": 1.59, "mean_u": 0.3833, "least_and_most_buckling_of_a_column_A": [0.45, 0.66], "volume_per_cation_site_A3": 22.3, "by_element": {"Al": {"coordination": 4.0, "bond_A": 1.901, "bader_charge_e": 2.5}, "Lu": {"coordination": 4.0, "bond_A": 2.134, "bader_charge_e": 1.92}, "Ga": {"coordination": 4.0, "bond_A": 1.962, "bader_charge_e": 1.64}, "N": {"coordination": 3.8, "bond_A": 1.921, "bader_charge_e": -2.32}}}, "r²SCAN": {"a_A": 3.192, "c_A": 5.079}, "PBEsol": {"a_A": 3.194, "c_A": 5.076}, "LDA": {"a_A": 3.168, "c_A": 5.034}, "gap_eV": {"r²SCAN+rVV10": 3.89, "r²SCAN": 3.9, "PBEsol": 3.27, "LDA": 3.51, "HSE06": 4.69}}, "layered hexagonal (held flat)": {"r²SCAN+rVV10": {"a_A": 3.373, "c_A": 4.292, "c_over_a": 1.273, "mean_u": 0.5, "least_and_most_buckling_of_a_column_A": [0.0, 0.0], "volume_per_cation_site_A3": 21.14, "by_element": {"Al": {"coordination": 4.5, "bond_A": 1.957, "bader_charge_e": 2.52}, "Lu": {"coordination": 4.8, "bond_A": 2.166, "bader_charge_e": 1.92}, "Ga": {"coordination": 4.6, "bond_A": 2.017, "bader_charge_e": 1.7}, "N": {"coordination": 4.4, "bond_A": 1.98, "bader_charge_e": -2.34}}}, "r²SCAN": {"a_A": 3.377, "c_A": 4.302}, "PBEsol": {"a_A": 3.383, "c_A": 4.289}, "LDA": {"a_A": 3.357, "c_A": 4.247}, "gap_eV": {"r²SCAN+rVV10": 2.96, "r²SCAN": 2.96, "PBEsol": 2.41, "LDA": 2.64, "HSE06": 3.73}, "last_filled_and_first_empty_levels'_shifts_from_the_wurtzite_phase_eV": {"HSE06": [1.13, 0.16]}}, "rock salt": {"search": "PET-MAD relaxed 51 starts, of which 51 kept this phase, and r²SCAN+rVV10 refined 2.", "r²SCAN+rVV10": {"a_A": 4.173, "volume_per_cation_site_A3": 18.16, "by_element": {"Al": {"coordination": 5.8, "bond_A": 2.05, "bader_charge_e": 2.53}, "Lu": {"coordination": 5.9, "bond_A": 2.214, "bader_charge_e": 1.95}, "Ga": {"coordination": 5.8, "bond_A": 2.096, "bader_charge_e": 1.73}, "N": {"coordination": 5.7, "bond_A": 2.07, "bader_charge_e": -2.36}}}, "r²SCAN": {"a_A": 4.179}, "PBEsol": {"a_A": 4.179}, "LDA": {"a_A": 4.144}, "gap_eV": {"r²SCAN+rVV10": 3.29, "r²SCAN": 3.33, "PBEsol": 2.72, "LDA": 2.66, "HSE06": 4.11}, "last_filled_and_first_empty_levels'_shifts_from_the_wurtzite_phase_eV": {"HSE06": [0.87, 0.29]}}, "zinc blende": {"search": "PET-MAD relaxed 51 starts, of which 51 kept this phase, and r²SCAN+rVV10 refined 2.", "r²SCAN+rVV10": {"a_A": 4.471, "volume_per_cation_site_A3": 22.34, "by_element": {"Al": {"coordination": 4.0, "bond_A": 1.902, "bader_charge_e": 2.49}, "Lu": {"coordination": 4.0, "bond_A": 2.138, "bader_charge_e": 1.91}, "Ga": {"coordination": 4.0, "bond_A": 1.959, "bader_charge_e": 1.61}, "N": {"coordination": 3.8, "bond_A": 1.922, "bader_charge_e": -2.31}}}, "r²SCAN": {"a_A": 4.478}, "PBEsol": {"a_A": 4.479}, "LDA": {"a_A": 4.442}, "gap_eV": {"r²SCAN+rVV10": 3.58, "r²SCAN": 3.63, "PBEsol": 3.01, "LDA": 3.04, "HSE06": 4.3}, "last_filled_and_first_empty_levels'_shifts_from_the_wurtzite_phase_eV": {"HSE06": [-0.1, -0.49]}}}, "r²SCAN+rVV10_structure_of_the_wurtzite_phase": {"cell_A": [[9.562, 0.0, 0.0], [0.0, 11.041, 0.0], [0.0, 0.0, 10.139]], "fractional_positions": {"Al": "0.9985 0.0069 0.9992; 0.1602 0.2492 0.0006; 0.9990 0.1618 0.2500; 0.1643 0.4102 0.2446; 0.9955 0.0015 0.5006; 0.1580 0.2477 0.4984; 0.9988 0.1670 0.7500; 0.1621 0.4142 0.7554; 0.9992 0.4987 0.9954; 0.0037 0.6731 0.2542; 0.1631 0.9246 0.2557; 0.9962 0.4981 0.5044; 0.1631 0.7568 0.5058; 0.9930 0.6636 0.7455; 0.1633 0.9243 0.7464; 0.3294 0.1681 0.2563; 0.5029 0.4045 0.2530; 0.5064 0.2452 0.4980; 0.3347 0.4934 0.9999; 0.5039 0.7558 0.9939; 0.4996 0.9260 0.2512; 0.5014 0.7569 0.5101; 0.5012 0.9202 0.7495; 0.8368 0.2434 0.9959; 0.6707 0.1584 0.2575; 0.6709 0.9973 0.5001; 0.8342 0.2490 0.5050; 0.6734 0.1613 0.7441; 0.8349 0.4147 0.7521; 0.6651 0.5036 0.9923; 0.8341 0.7499 0.9953; 0.8398 0.9188 0.2487; 0.6713 0.4994 0.5105; 0.8337 0.7510 0.5054; 0.6690 0.6697 0.7514; 0.8350 0.9172 0.7493", "Lu": "0.1556 0.7540 0.9899; 0.5063 0.2462 0.9993; 0.3328 0.6674 0.2418; 0.3312 0.4963 0.4970; 0.8376 0.4130 0.2442; 0.6681 0.6718 0.2475", "Ga": "0.3299 0.0033 0.0021; 0.3333 0.0015 0.4997; 0.3288 0.1667 0.7463; 0.5022 0.4164 0.7502; 0.3347 0.6674 0.7555; 0.6729 0.9950 0.0008", "N": "0.0014 0.0025 0.1892; 0.1616 0.2455 0.1901; 0.9954 0.1642 0.4397; 0.1436 0.4068 0.4310; 0.9967 0.0031 0.6881; 0.1597 0.2526 0.6868; 0.0000 0.1690 0.9377; 0.1644 0.4143 0.9427; 0.0206 0.5144 0.1814; 0.1528 0.7663 0.2010; 0.9991 0.6659 0.4462; 0.1593 0.9206 0.4445; 0.0005 0.4981 0.6924; 0.1595 0.7542 0.6996; 0.9772 0.6535 0.9277; 0.1605 0.9372 0.9303; 0.3305 0.0048 0.1991; 0.5031 0.2386 0.2123; 0.3302 0.1733 0.4445; 0.5220 0.4077 0.4399; 0.3337 0.9966 0.6911; 0.5059 0.2455 0.6898; 0.3162 0.1673 0.9373; 0.5017 0.4288 0.9373; 0.3359 0.4738 0.1910; 0.5004 0.7746 0.1761; 0.3333 0.6864 0.4549; 0.5058 0.9184 0.4404; 0.3263 0.4970 0.7061; 0.5036 0.7542 0.6977; 0.3470 0.6595 0.9528; 0.4990 0.9195 0.9356; 0.6701 0.9977 0.1960; 0.8325 0.2288 0.1834; 0.6729 0.1618 0.4460; 0.8322 0.4162 0.4580; 0.6689 0.9966 0.6880; 0.8350 0.2500 0.6919; 0.6876 0.1556 0.9278; 0.8321 0.4119 0.9457; 0.6488 0.4914 0.1763; 0.8525 0.7594 0.1821; 0.6653 0.6671 0.4617; 0.8348 0.9139 0.4394; 0.6725 0.5032 0.6979; 0.8333 0.7527 0.6915; 0.6679 0.6712 0.9424; 0.8423 0.9132 0.9375"}}, "run_times": ["one phase's search with PET-MAD, and its r²SCAN+rVV10 relaxations in our DFT code, 6 runs (96 atoms): 116 to 214 s each on 8 vCPUs (AMD EPYC, AMD EPYC 9755).", "one route's r²SCAN+rVV10 relaxations and elastic bands in our DFT code, with starts and steps from PET-MAD (96 atoms): 540 s on 8 vCPUs (AMD EPYC 9755).", "r²SCAN+rVV10 single points in our DFT code, with a search for lower electronic states and Bader charges (96 atoms): 483 s on 8 vCPUs (AMD EPYC 9755).", "the phases, bands and saddle relaxed again in r²SCAN, in our DFT code, with steps from PET-MAD (96 atoms): 464 s on 8 vCPUs (AMD EPYC 9755).", "r²SCAN single points in our DFT code, with a search for lower electronic states (96 atoms): 122 s on 8 vCPUs (AMD EPYC 9755).", "the phases, bands and saddle relaxed again in PBEsol, in our DFT code, with steps from PET-MAD (96 atoms): 436 s on 8 vCPUs (AMD EPYC 9755).", "PBEsol single points in our DFT code, with a search for lower electronic states (96 atoms): 80 s on 8 vCPUs (AMD EPYC 9755).", "the phases, bands and saddle relaxed again in LDA, in our DFT code, with steps from PET-MAD (96 atoms): 376 s on 8 vCPUs (AMD EPYC 9755).", "LDA single points in our DFT code, with a search for lower electronic states (96 atoms): 60 s on 8 vCPUs (AMD EPYC 9755).", "HSE06 single points in our DFT code, with a search for lower electronic states (96 atoms): 37 s on one H100."]}